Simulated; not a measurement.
{"material": "Pm-3m Ti₃AlN(100) on P6₃/mmc Dy(10-10)", "family": "joints between two conductors", "design": {"substrate": "Dy", "film": "Ti3AlN", "fit": 1}, "method": "One abrupt interface between two stoichiometric slabs in vacuum, at 0 K, with the film strained to the substrate. Indices are on the axes of each space group's standard setting. Each crystal was relaxed beforehand in r²SCAN+rVV10 in VASP. The learned potential PET-MAD ranked its faces and endings, and with D3 chose the arrangement, and but for magnetic metals and some other magnets set the film's thinning and inner displacements and each slab's far face, which DFT holds as they are. r²SCAN+rVV10 in our DFT code (PAW, 480 eV, dipole correction) relaxed up to 6 Å on each side of the interface, and the same atoms of each slab alone, for up to three pairs of endings. The values are those of the pair with the highest work of separation less the cost of its two cuts, which is the potential's less what the bare slabs gain in DFT.", "check_against_measurements": {"summary": "The works were compared with published values for 30 pairs. The 6 pairs of solid elements, whose values rest on estimated surface energies, were 0.27 J/m² off (root mean square), but the 24 of a metal on a carbide, nitride or boride, mostly measured as liquid drops and then raised by 28% (the median by which the solid metals' calculated surface energies exceed their liquids' measured surface tensions), were 1.3 J/m² too high on average, and their differences hardly beat predicting none (1.15 against 1.26 J/m²). The work functions of 41 faces, nearly all of elements, were 0.31 eV off, and 0.11 eV too low on average. Works between other compounds, and the distance, are unchecked. About a fifth of the library was added after this comparison: most of its magnets, ordered alloys and semimetals, every crystal of over 24 atoms, and those with Pr, Nd or a noble gas.", "properties": {"work of separation": {"bar": "missed, with an error in a change of 1.18 J/m², against a bar of 0.45 and 1.44 for predicting no change", "least_change_taken_as_resolved": "1.45 J/m²"}, "contact potential": {"bar": "missed, with an error in a change of 0.41 eV, against a bar of 0.30 and 0.82 for predicting no change", "least_change_taken_as_resolved": "0.45 eV"}}}, "known_limit": "Where our DFT code holds a lanthanide's 4f shell in the core, it uses pslibrary's PAW files with an added f projector. That projector was set by agreement with VASP, so a repeat in VASP isn't wholly independent.", "warnings": ["The 4f electrons of Dy are held in the core, as for a trivalent atom, by pslibrary's PAW files with an added f projector that was set by agreement with VASP.", "Nothing tests how far the two crystals would react in time, or whether this interface could be grown. Other faces, endings or oxygen contents can give very different values."], "caution": "Some of these results are doubtful; see the notes after them.", "substrate": {"formula": "Dy", "space_group": "P6_3/mmc", "lattice_lengths_A": [3.62, 3.62, 5.563], "face": "(10-10)", "cells_in_the_ending": 1, "outer_planes_before_relaxing": "Dy, Dy at 1.0 Å", "bare_work_function_eV": 3.47}, "film": {"formula": "Ti3AlN", "space_group": "Pm-3m", "lattice_lengths_A": [4.11, 4.11, 4.11], "face": "(100)", "cells_in_the_ending": 1, "outer_planes_before_relaxing": "TiAl, Ti₂N at 2.1 Å", "on_the_relaxed_bare_face": "each element's outermost atom lies at a depth of 0.0 Å for Ti, 0.0 Å for Al and 2.0 Å for N", "note": "The lattice lengths are the unstrained crystal's, and the bare levels the strained film's.", "bare_work_function_eV": 4.16}, "fit": "6 cells of Ti₃AlN(100) on 5 of Dy(10-10), with [012] along [2-423], in 100.7 Å² and 130 atoms; the film is strained by +0.9% and −1.5% in the plane and +0.5% along its normal", "values": {"work_of_separation_J_per_m2": 2.4, "shortest_distance_across_A": 2.8, "contact_potential_eV": 0.69}, "standard_errors": {"work_of_separation_J_per_m2": 0.03, "contact_potential_eV": 0.2, "shortest_distance_across_A": 0.22}, "definitions": {"work_of_separation_J_per_m2": "The energy to part the interface into two relaxed slabs, with the film still strained.", "shortest_distance_across_A": "The shortest distance between an atom of the substrate and one of the film.", "contact_potential_eV": "The film's work function less the substrate's, on the bare faces that join.", "standard_errors": "Rough allowances for tied endings, a field in a slab, charge in r²SCAN's bands or a semimetal's gap on the k-mesh. They aren't statistical, and leave out the method's own error."}, "search": ["the learned potential PET-MAD, with D3's dispersion, relaxed 32 placings of 2 pairs of endings, and has a work of separation of 2.48 J/m² for this one", "Dy ends, before relaxing and in one cell of its face, in Dy, Dy at 1.0 Å", "Ti₃AlN ends, before relaxing and in one cell of its face, in TiAl, Ti₂N at 2.1 Å", "the potential has no spin, and was given Y in place of Dy"], "other_endings": ["in the same DFT with Ti₃AlN ending in Ti₂N, TiAl at 2.1 Å, which ranks 0.08 J/m² behind: contact potential +0.29 eV and work of separation 2.34 J/m², with a bare work function of 3.76 eV for Ti₃AlN and N–Dy nearest across (its joined cell's furthest atom, of Dy, moved 0.76 Å)", "another pair of endings ties with the first, in this ranking or in the potential's alone, so its values could have come first"], "bonding": "shortest distance across 2.80 Å (Ti–Dy, the film's atom first); contacts within 1.17 times their covalent radii and 0.7 Å of both atoms' shortest: Ti–Dy 15.9 per nm² at 2.80–3.53 Å, Al–Dy 16.9 per nm² at 2.92–3.57 Å", "structure": {"cell_A": [[-7.24, 5.563, 0.0], [-3.62, -11.127, 0.0], [0.0, 0.0, 36.0]], "symbols": "Dy Dy Dy Dy Dy Dy Dy Dy Dy Dy Dy Dy Dy Dy Dy Dy Dy Dy Dy Dy Dy Dy Dy Dy Dy Dy Dy Dy Dy Dy Dy Dy Dy Dy Dy Dy Dy Dy Dy Dy Ti Ti N Ti Al Ti Ti N Ti Al Ti Ti N Ti Al Ti Ti N Ti Al Ti Ti N Ti Al Ti Ti N Ti Al Ti Ti N Ti Al Ti Ti N Ti Al Ti Ti N Ti Al Ti Ti N Ti Al Ti Ti N Ti Al Ti Ti N Ti Al Ti Ti N Ti Al Ti Ti N Ti Al Ti Ti N Ti Al Ti Ti N Ti Al Ti Ti N Ti Al Ti Ti N Ti Al", "substrate_atoms": 40, "positions_from_the_learned_potential_A": [[-5.44, -1.39, 6.51], [-3.64, -4.18, 7.62], [-3.63, -1.39, 9.59], [-5.43, -4.18, 10.68], [-5.45, -1.38, 13.0], [-7.26, -4.24, 13.77], [-2.96, -1.27, 16.16], [-5.57, -3.41, 16.62], [-5.44, 4.17, 6.51], [-3.64, 1.39, 7.62], [-7.25, -6.96, 9.59], [-5.43, 1.39, 10.68], [-5.42, 4.16, 12.84], [-7.3, 1.4, 13.78], [-7.22, -7.04, 16.1], [-5.42, 0.74, 16.56], [-1.82, -1.39, 6.51], [-7.26, 1.39, 7.62], [-7.25, 4.17, 9.59], [-1.81, -4.18, 10.68], [-1.79, -1.39, 12.78], [-3.6, -4.12, 13.8], [-6.91, 3.92, 16.29], [-1.85, -4.21, 16.79], [-5.44, -6.96, 6.51], [-3.64, -9.74, 7.62], [-3.63, -6.96, 9.59], [-1.81, 1.39, 10.68], [-5.43, -6.97, 12.83], [-3.56, 1.43, 13.78], [-3.95, -6.6, 16.23], [-5.12, -9.51, 16.82], [-9.06, -1.39, 6.51], [-7.26, -4.18, 7.62], [-7.25, -1.39, 9.59], [-9.05, -4.18, 10.68], [-9.1, -1.39, 12.77], [-3.62, -9.76, 13.82], [-7.92, -1.5, 16.02], [-9.1, -4.4, 16.74], [-6.67, 3.73, 29.16], [-7.58, 0.94, 29.16], [-1.24, -2.77, 29.49], [-1.24, -2.76, 27.28], [-5.76, 1.87, 27.29], [-6.67, 3.72, 25.23], [-7.58, 0.95, 25.23], [-1.24, -2.76, 25.22], [-1.25, -2.73, 23.19], [-5.76, 1.89, 23.18], [-6.71, 3.8, 21.12], [-7.58, 0.96, 21.19], [-1.26, -2.75, 21.15], [-1.28, -2.58, 19.1], [-5.9, 1.97, 19.18], [-8.48, -1.84, 29.16], [-9.39, -4.62, 29.16], [-3.05, -8.33, 29.49], [-3.05, -8.33, 27.28], [-7.57, -3.69, 27.29], [-8.48, -1.84, 25.23], [-9.38, -4.62, 25.23], [-3.05, -8.33, 25.22], [-3.06, -8.36, 23.17], [-7.57, -3.7, 23.18], [-8.46, -1.85, 21.17], [-9.32, -4.59, 21.07], [-3.04, -8.35, 21.12], [-2.98, -8.22, 19.05], [-7.48, -3.65, 19.14], [-3.05, -3.69, 29.16], [-3.96, -6.47, 29.16], [-4.86, -4.62, 29.49], [-4.86, -4.62, 27.28], [-2.14, -5.55, 27.29], [-3.05, -3.69, 25.23], [-3.96, -6.47, 25.23], [-4.86, -4.62, 25.22], [-4.87, -4.63, 23.18], [-2.15, -5.55, 23.19], [-3.05, -3.7, 21.15], [-3.96, -6.5, 21.14], [-4.85, -4.64, 21.13], [-4.71, -4.74, 19.09], [-2.1, -5.64, 19.27], [-4.86, 0.02, 29.16], [-5.77, -2.77, 29.16], [-6.67, -0.91, 29.49], [-6.67, -0.91, 27.28], [-3.95, -1.84, 27.29], [-4.86, 0.01, 25.23], [-5.77, -2.76, 25.23], [-6.67, -0.91, 25.22], [-6.65, -0.91, 23.18], [-3.96, -1.83, 23.18], [-4.88, 0.04, 21.1], [-5.75, -2.77, 21.12], [-6.67, -0.9, 21.13], [-6.68, -0.91, 19.05], [-4.0, -1.88, 19.07], [-4.86, -9.26, 29.16], [-2.15, -0.91, 29.16], [-3.05, 0.94, 29.49], [-3.05, 0.95, 27.28], [-0.33, 0.02, 27.29], [-4.86, -9.26, 25.23], [-2.15, -0.91, 25.23], [-3.05, 0.94, 25.22], [-3.04, 0.95, 23.17], [-0.34, 0.03, 23.17], [-4.85, -9.28, 21.04], [-2.2, -0.9, 21.11], [-3.06, 0.96, 21.11], [-3.28, 0.91, 19.06], [-0.3, 0.04, 19.07], [-6.67, -5.55, 29.16], [-3.96, 2.8, 29.16], [-8.48, -6.47, 29.49], [-8.48, -6.47, 27.28], [-5.76, -7.4, 27.29], [-6.67, -5.55, 25.23], [-3.96, 2.8, 25.23], [-8.48, -6.47, 25.22], [-8.48, -6.45, 23.17], [-5.77, -7.41, 23.18], [-6.64, -5.59, 21.1], [-3.97, 2.81, 21.12], [-8.48, -6.46, 21.11], [-8.48, -6.52, 19.04], [-5.74, -7.42, 19.05]], "relaxed_positions_A": [[-5.44, -1.39, 6.51], [-3.64, -4.18, 7.62], [-3.63, -1.39, 9.59], [-5.43, -4.18, 10.68], [-5.44, -1.38, 12.94], [-7.27, -4.21, 13.62], [-2.38, -1.25, 16.3], [-5.29, -3.34, 16.49], [-5.44, 4.17, 6.51], [-3.64, 1.39, 7.62], [-7.25, -6.96, 9.59], [-5.43, 1.39, 10.68], [-5.45, 4.21, 12.81], [-7.27, 1.38, 13.65], [-6.92, -6.43, 16.15], [-5.25, 0.26, 16.33], [-1.82, -1.39, 6.51], [-7.26, 1.39, 7.62], [-7.25, 4.17, 9.59], [-1.81, -4.18, 10.68], [-1.84, -1.34, 12.8], [-3.61, -4.14, 13.74], [-6.47, 3.55, 16.31], [-1.49, -4.42, 16.56], [-5.44, -6.96, 6.51], [-3.64, -9.74, 7.62], [-3.63, -6.96, 9.59], [-1.81, 1.39, 10.68], [-5.42, -6.93, 12.81], [-3.61, 1.57, 13.76], [-3.75, -6.68, 16.08], [-5.27, -9.37, 16.67], [-9.06, -1.39, 6.51], [-7.26, -4.18, 7.62], [-7.25, -1.39, 9.59], [-9.05, -4.18, 10.68], [-9.08, -1.35, 12.75], [-3.63, -9.68, 13.7], [-7.83, -1.81, 15.88], [-9.4, -4.5, 16.61], [-6.71, 3.62, 28.98], [-7.62, 0.84, 28.98], [-1.28, -2.87, 29.32], [-1.28, -2.87, 27.11], [-5.8, 1.77, 27.12], [-6.71, 3.62, 25.05], [-7.62, 0.84, 25.05], [-1.28, -2.87, 25.05], [-1.27, -2.75, 23.01], [-5.8, 1.78, 23.01], [-6.74, 3.67, 20.9], [-7.63, 0.85, 21.11], [-1.3, -2.86, 20.95], [-1.37, -2.91, 18.92], [-6.0, 1.75, 18.95], [-8.52, -1.94, 28.98], [-9.43, -4.73, 28.98], [-3.09, -8.44, 29.32], [-3.09, -8.43, 27.11], [-7.61, -3.8, 27.12], [-8.52, -1.95, 25.05], [-9.43, -4.72, 25.05], [-3.09, -8.43, 25.05], [-3.1, -8.55, 22.97], [-7.62, -3.81, 22.97], [-8.5, -1.97, 21.02], [-9.37, -4.72, 20.78], [-3.08, -8.47, 20.87], [-2.94, -8.22, 18.85], [-7.48, -3.83, 18.79], [-3.09, -3.8, 28.98], [-4.0, -6.58, 28.98], [-4.9, -4.73, 29.32], [-4.9, -4.72, 27.11], [-2.19, -5.65, 27.12], [-3.09, -3.8, 25.05], [-4.0, -6.58, 25.05], [-4.9, -4.73, 25.05], [-4.96, -4.7, 22.99], [-2.19, -5.66, 23.02], [-3.1, -3.8, 21.04], [-3.96, -6.61, 21.05], [-4.89, -4.74, 20.91], [-4.72, -4.9, 18.89], [-2.14, -5.68, 19.1], [-4.9, -0.09, 28.98], [-5.81, -2.87, 28.98], [-6.71, -1.02, 29.32], [-6.71, -1.01, 27.11], [-4.0, -1.94, 27.12], [-4.9, -0.09, 25.05], [-5.81, -2.87, 25.05], [-6.71, -1.02, 25.05], [-6.67, -1.07, 22.99], [-4.0, -1.94, 22.99], [-4.92, -0.08, 20.96], [-5.81, -2.9, 20.9], [-6.72, -1.02, 20.91], [-6.77, -1.03, 18.89], [-4.04, -1.9, 18.88], [-4.9, -9.36, 28.98], [-2.19, -1.02, 28.98], [-3.09, 0.84, 29.32], [-3.09, 0.84, 27.11], [-0.38, -0.09, 27.12], [-4.9, -9.36, 25.05], [-2.19, -1.01, 25.05], [-3.09, 0.84, 25.05], [-3.04, 0.78, 22.97], [-0.37, -0.08, 22.95], [-4.89, -9.41, 20.84], [-2.22, -1.01, 20.85], [-3.1, 0.85, 20.87], [-3.39, 0.98, 18.85], [-0.41, -0.16, 18.74], [-6.71, -5.65, 28.98], [-4.0, 2.69, 28.98], [-8.52, -6.58, 29.32], [-8.52, -6.58, 27.11], [-5.8, -7.51, 27.12], [-6.71, -5.66, 25.05], [-4.0, 2.69, 25.05], [-8.52, -6.58, 25.05], [-8.56, -6.51, 22.97], [-5.81, -7.52, 22.98], [-6.68, -5.7, 20.92], [-4.04, 2.68, 21.02], [-8.52, -6.58, 20.88], [-8.41, -6.81, 18.86], [-5.72, -7.5, 18.92]], "largest_force_eV_per_A": 0.079}, "notes_on_the_results": {"warnings": ["The joined cell has rearranged, moving an atom of Dy in Dy by 1.3 Å, and another search could end elsewhere."]}, "run_times": ["structure search with the learned potential PET-MAD and D3 (130 atoms): 218 s on 16 vCPUs (Intel Xeon).", "r²SCAN+rVV10 relaxation of a slab in our DFT code, 5 runs (40 to 130 atoms): 53 to 1,030 s each on 16 vCPUs (Intel Xeon).", "r²SCAN+rVV10 single point of a slab in our DFT code, 5 runs (40 to 130 atoms): 41 to 524 s each on 16 vCPUs (Intel Xeon)."]}